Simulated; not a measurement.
{"formula": "Sr5P3H", "space_group": "P6_3/mcm", "property": "spin–orbit splittings at the band edges", "method": {"name": "r²SCAN with spin–orbit coupling", "program": "dft", "known_error": "In our tests on 11 semiconductors with no atom heavier than tellurium, r²SCAN's split-off energies were typically 5% under the measured ones (in Carrier and Wei, arXiv:cond-mat/0403409), while its gaps are usually too narrow, and its spin splittings have had only one test against measurement (Sakano et al., arXiv:1205.3005)."}, "notes": ["The bands, and so the gap, were made self-consistent with spin–orbit coupling, with no atom moved.", "The crystal has an inversion, which with time reversal keeps every level twofold, so no band's spins are split.", "Coordinates of k are in the reciprocal axes of the conventional cell.", "The remaining notes are on the crystal's structure and ground state.", "The gap in r²SCAN+rVV10 is typically 20 to 30% too narrow, by our tests."], "values": {"r²SCAN_gap_without_the_coupling_eV": 1.19, "r²SCAN_gap_with_the_coupling_eV": 1.19, "valence_top_at": "Γ", "conduction_bottom_at": "near k = (0.29, 0.29, 0)", "valence_spin_splitting_meV": 0, "valence_spin_splitting_coefficient_α_eV_Å": 0, "conduction_spin_splitting_meV": 0, "conduction_spin_splitting_coefficient_α_eV_Å": 0}, "structure": {"cell": {"a": 8.74, "c": 6.971}, "sites": [["Sr", "4d", "1/3", "2/3", 0], ["Sr", "6g", 0.2506, 0, 0.25], ["P", "6g", 0.6082, 0, 0.25], ["H", "2b", 0, 0, 0]], "relaxed_in": "r²SCAN+rVV10", "starting_structure": "a guess, made by putting other elements into another crystal's structure, and relaxing or resizing it with learned potentials"}, "ground_state": {"method": "r²SCAN+rVV10", "program": "dft", "energy_above_hull_meV_per_atom": 0, "magnetic_order": "none"}, "notes_on_the_results": {"notes": ["Without the coupling, neither edge is a threefold level that lies clear of the other bands, so no split-off energy is given."]}, "run_times": {"this_property": ["r²SCAN single point, 2 runs (18 atoms): 13 s (36 k-points) and 40 s (150 k-points) on 4 vCPUs (Intel Xeon).", "r²SCAN single point with band energies (18 atoms, 36 k-points, bands at 40 k-points): 11 s on 16 vCPUs (Intel Xeon).", "r²SCAN single point with band energies (18 atoms, 36 k-points, bands at 11 k-points): 19 s on 4 vCPUs (Intel Xeon).", "r²SCAN+SOC single point with band energies (18 atoms, 36 k-points, with a search for the band edges over many further k-points): 21 s on 16 vCPUs (Intel Xeon).", "Together these used 13 vCPU-minutes."]}}